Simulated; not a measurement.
{"formula": "YCu2As2O4Te2", "space_group": "C2/m", "property": "magnetic ground state among collinear orders", "method": {"name": "r²SCAN", "program": "dft", "known_error": "On oxides and halides that come out as metals without a U in our tests, it told rightly whether a magnet has a net moment or is an antiferromagnet in 25 of 44, and gave moments to 32 of 38 that have no magnetic order. Its competing phases and elements may have used any of our builds. Put on one zero, their energies agreed within 0.13 meV per atom in nine of ten, but about one magnetic run in fifty ended in another state."}, "notes": ["The values leave out spin–orbit coupling."], "values": {"magnetic_order": "none", "kind_of_order_is_decided_in_this_method": true, "net_moment_μB_per_formula_unit": 0.0}, "structure": {"cell": {"a": 5.669, "b": 5.607, "c": 12.537, "beta": 98.4}, "sites": [["Y", "2a", 0, 0, 0], ["Cu", "4h", 0, 0.2696, 0.5], ["As", "4i", 0.4767, 0, 0.1834], ["O", "8j", 0.172, 0.2746, 0.8949], ["Te", "4i", 0.1917, 0, 0.3664]], "relaxed_in": "r²SCAN", "starting_structure": "a calculated one from the Alexandria database"}, "ground_state": {"method": "r²SCAN", "program": "dft", "energy_above_hull_meV_per_atom": 85}, "notes_on_the_results": {"notes": ["No lower state came from starting with parallel spins.", "The ground state's Fermi level lies about 0.6 eV below a gap of about 0.3 eV, with 1 hole between them for every 11 atoms."]}}